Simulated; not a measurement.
{"formula": "Na5CoF8", "space_group": "Cmmm", "property": "band gap", "method": {"name": "HSE06, without phonons or spin–orbit coupling", "program": "dft", "known_error": "In our tests on 44 magnetic insulators of 3d metals, HSE06 missed the measured gap, mostly an edge of absorption, by 0.7 eV on average, and was usually too wide."}, "notes": ["The least direct gap is taken within one spin.", "Excitations within a partly filled d shell can absorb light far below this gap.", "Coordinates of k are in the reciprocal axes of the conventional cell.", "The remaining notes are on the crystal's structure and ground state.", "r²SCAN+U can choose the wrong magnetic order, or give one to a crystal that really has none."], "caution": "The crystal's structure or ground state is in some doubt; see the notes after the results.", "structure": {"cell": {"a": 6.462, "b": 9.232, "c": 6.528}, "sites": [["Na", "2a", 0, 0, 0], ["Na", "8m", 0.25, 0.25, 0.2429], ["Co", "2d", 0, 0, 0.5], ["F", "4i", 0, 0.2369, 0], ["F", "4j", 0, 0.2128, 0.5], ["F", "8o", 0.2013, 0, 0.2872]], "relaxed_in": "r²SCAN+U (U = 2.3 eV on Co)", "starting_structure": "a calculated one, made by putting other elements into a structure from the Materials Project or the Crystallography Open Database and relaxing it with the learned potential PET-OMat"}, "values": {"band_gap_eV": 4.12, "gap_type": "indirect, but nearly direct", "valence_top_at": "zone-boundary point k = (0, 0, 0.5)", "conduction_bottom_at": "Γ", "least_direct_gap_eV": 4.13, "least_direct_gap_at": "Γ", "sizes_of_the_largest_moments_within_atomic_spheres_μB": {"Co": 3.2, "F": 0.11}}, "ground_state": {"method": "r²SCAN+U", "program": "dft", "energy_above_hull_meV_per_atom": 33, "band_gap_eV": 2.58, "magnetic_order": "ferromagnetic", "kind_of_order_is_decided_in_this_method": false}, "notes_on_the_results": {"notes": ["Both edges belong to the minority spin.", "The remaining notes are on the crystal's structure and ground state.", "The magnetic order is undecided, since the lowest states are too close to rank with confidence."]}, "run_times": {"this_property": ["HSE06 single point with band energies (14 atoms, 48 k-points, bands at 3 k-points, spin-polarised): 35 s on 16 vCPUs (Intel Xeon)."]}}